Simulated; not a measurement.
{"property": "XPS core-level shifts at a defect", "host": "wurtzite GaN", "formula": "GaN", "space_group": "P6_3mc", "defect": "Cu on a site of Ga", "symbol": "Cu_Ga(-2)", "charge": -2, "series": ["Core-level shifts of Cu in wurtzite GaN", "Core-level shifts of the host's atoms around a guest on a site of Ga in wurtzite GaN"], "method": "Every value is calculated by DFT, and not measured, in the plane-wave PAW program VASP 6.6.1. The cell has 156 sites, on a lattice from r²SCAN in our DFT code, with one mean-value k-point, a cutoff of 410 eV, a finer grid for the density than usual and the PAW files Cu, Ga_d_GW and N. The start is the lowest state of this charge in an earlier search of many sites, shapes and spins, in r²SCAN and HSE06. Its relaxation is in the meta-GGA r²SCAN, as a closed shell. That state's bonds, charges and core levels are used to choose at most three atoms, within 5.5 Å of the defect. On that structure, r²SCAN, the screened hybrid HSE06 and the GGA PBEsol give each one's binding energy as the difference of two total energies (ΔSCF), without and with a whole core hole. Its electron leaves the cell, the valence electrons relax, and the atoms and the other core electrons are held. The hole has no spin, and there is no spin–orbit coupling. Such an energy holds a constant of the PAW file, so only its shift is given, from a reference in the same supercell. Our own code aligns each cell with the perfect one by its far atoms' core levels, and takes out the potential of a charged defect's images, as Kumagai and Oba's point charges (Phys. Rev. B 89, 195205) in the crystal's calculated static permittivity. Bader charges are from critic2, with the smooth valence density summed in the whole density's basins, so they can differ from all-electron ones. The warm-ups start from neutral atoms' density, which in a charged cell draws a harmless warning from VASP's mixer (BRMIX).", "definitions": "A positive shift is to a higher binding energy. It's that between two peaks of one sample, with one Fermi level, in the limit of few defects. A defect that moves the Fermi level also moves all the peaks together, which isn't counted. A charged defect's own potential is counted, with no screening by free carriers or by a nearby defect of the other sign. The initial-state part is from the Kohn–Sham core level in the ground state, and the screening part is the rest, which is negative where the electrons screen the hole better than at the reference. The final state is the one that an SCF with a closed shell reached, and there are no satellites, widths or intensities. Few atoms lie beside a dilute defect, so a shift doesn't show that its peak could be seen. A small v is a vacancy.", "lab_check": "This method missed its lab check, whose mark was a mean miss of 25%. On 36 shifts of a host's atom with one or two known bonds changed, r²SCAN's mean miss was 0.63 eV, or 56% of the measured shifts' mean size (59% in HSE06 and 52% in PBEsol). Of the 34 that were measured at 0.3 eV or more, it gave 33 the right sign and 1 almost no shift, but it gave the smaller shift of Si–H in silicon the wrong sign. All are lines of O, C, Si, Ge or As, so no metal's line was checked, and none was measured at a lone defect in a bulk crystal. They are of the same bond at a surface, at an interface or in a film, where its strain, screening and charge differ. Our shift was too large in 13 of the 14 where our defect was charged (mostly O–H), and too small in 15 of the 22 where it was neutral. On 6 shifts between two forms of a guest, mostly in heavily doped or implanted samples, r²SCAN's mean miss was 2.55 eV (89%), with every sign right. Most of that miss is from two shifts in SiO₂ between forms of opposite charge, which it made about 2.5 times too large.", "known_error": "In our tests in r²SCAN, a cell about twice as large moved 35 shifts at 16 charged defects by a mean 0.02 eV (1.5% of their mean size) and at most 0.08, and 12 shifts at 6 neutral ones by a mean 0.04 eV (6%) and at most 0.15, at a deep defect in silicon. A cutoff of 600 eV with harder PAW files for the light elements moved 20 shifts by a mean 0.01 eV (0.7%). Like atoms' core levels in the perfect cells differ by up to 0.04 eV, and mostly by under 0.01, so a shift of under 0.1 eV means little. Searching 47 defects again, with three times the random moves, found a state that was over 0.1 eV lower at 5 of their 154 stable charges (3%), all in oxides.", "lines": [{"line": "Cu 2p", "atom": "Cu1", "which": "the defect's own Cu", "neighbours_in_r²SCAN": "4 N at 2.03 to 2.08 Å", "Bader_charge_in_r²SCAN_e": 0.58, "against": "the line of Cu_i(+1) in the same crystal", "shift_eV": {"r²SCAN": -4.21, "HSE06": -4.4, "PBEsol": -4.02}, "agreement_between_methods": "The three methods agree on the sign. They span 0.38 eV, or 9% of their mean size.", "parts_in_r²SCAN_eV": {"initial_state": -3.88, "screening": -0.33}, "alignment_and_images_included_in_r²SCAN_eV": -1.08, "reference_sites_in_r²SCAN": [{"neighbours": "3 N at 2.00 Å and 6 Ga at 2.37 to 2.39 Å", "Bader_charge_e": 0.44}]}, {"line": "N 1s", "atom": "N5", "which": "the N whose bonds the defect changes most, or one of several such, which is on or near a site of its own, 2.1 Å from the nearest part of the defect", "neighbours_in_r²SCAN": "3 Ga at 1.88 Å and 1 Cu at 2.08 Å", "Bader_charge_in_r²SCAN_e": -1.59, "against": "the line of N in the perfect crystal", "shift_eV": {"r²SCAN": -1.59, "HSE06": -1.67, "PBEsol": -1.51}, "agreement_between_methods": "The three methods agree on the sign. They span 0.16 eV, or 10% of their mean size.", "parts_in_r²SCAN_eV": {"initial_state": -1.56, "screening": -0.03}, "alignment_and_images_included_in_r²SCAN_eV": -0.66, "reference_sites_in_r²SCAN": [{"neighbours": "4 Ga at 1.95 Å", "Bader_charge_e": -1.61}]}, {"line": "Ga 2p", "atom": "Ga12", "which": "of the Ga at and around the defect, the one with the largest initial-state shift, which is on or near a site of its own, 3.2 Å from the nearest part of the defect", "neighbours_in_r²SCAN": "4 N at 1.88 to 1.98 Å", "Bader_charge_in_r²SCAN_e": 1.61, "against": "the line of Ga in the perfect crystal", "shift_eV": {"r²SCAN": -0.98, "HSE06": -1.0, "PBEsol": -0.95}, "agreement_between_methods": "The three methods agree on the sign. They span 0.05 eV, or 5% of their mean size.", "parts_in_r²SCAN_eV": {"initial_state": -0.95, "screening": -0.03}, "alignment_and_images_included_in_r²SCAN_eV": -0.64, "reference_sites_in_r²SCAN": [{"neighbours": "4 N at 1.95 Å", "Bader_charge_e": 1.61}]}], "structure_in_r²SCAN": {"shape": "One Cu lies on a 4-fold site of Ga, with 4 N at 2.03 to 2.08 Å.", "largest_force_eV_per_Å": 0.02, "triplet_above_the_closed_shell_at_this_structure_and_k_point_eV": 1.58, "nearest_and_most_shifted_atoms": {"columns": "atom, x, y and z (Å from the defect's middle), Bader charge (e), and initial-state shift (eV; Cu 2p, Ga 2p and N 1s) from its own site in the perfect crystal, or for one of the defect's own atoms from its reference", "rows": ["Cu1 0.000 0.000 0.000 +0.58 -3.88", "N2 -0.004 -0.002 2.034 -1.59 -1.49", "N3 0.000 1.944 -0.745 -1.59 -1.55", "N4 1.685 -0.975 -0.745 -1.59 -1.56", "N5 -1.687 -0.973 -0.746 -1.59 -1.56", "Ga6 1.570 -0.911 2.518 +1.61 -0.92", "Ga7 -0.005 1.816 2.519 +1.61 -0.92", "Ga8 -1.577 -0.909 2.518 +1.61 -0.92", "Ga9 1.567 2.729 -0.069 +1.61 -0.95", "Ga10 -1.568 2.729 -0.072 +1.61 -0.95", "Ga11 3.150 -0.013 -0.070 +1.61 -0.95", "Ga12 -1.586 -2.724 -0.071 +1.61 -0.95", "Ga13 1.584 -2.727 -0.072 +1.61 -0.95", "Ga14 -3.154 -0.013 -0.070 +1.61 -0.95", "Ga15 -0.002 1.829 -2.626 +1.61 -0.93", "Ga16 1.585 -0.915 -2.626 +1.61 -0.93"]}, "references": {"Cu_i(+1)": "One Cu lies between the sites, with 3 N at 2.00 Å and 6 Ga at 2.37 to 2.39 Å."}, "primitive_cell_Å": ["3.1839 0.0000 0.0000", "-1.5920 2.7574 0.0000", "0.0000 0.0000 5.1846"], "supercell_matrix": [[3, -1, 1], [-2, -3, 2], [1, -2, -2]], "nearest_image_Å": 12.6}, "run_times": ["r²SCAN relaxation in VASP, with core levels and a triplet's single point, 2 runs (156 to 157 atoms): 2,629 to 3,093 s each on 16 vCPUs (AMD EPYC).", "r²SCAN relaxation of the perfect cell in VASP, with core levels (156 atoms): 701 s on 16 vCPUs (AMD EPYC).", "r²SCAN single point in VASP, and its Bader charges in critic2, 3 runs (156 to 157 atoms): 603 to 951 s each on 16 vCPUs (AMD EPYC).", "r²SCAN single points without a core hole and with each, in VASP, from a semilocal warm-up, 4 runs (156 to 157 atoms): 970 to 4,304 s each on 16 vCPUs (AMD EPYC).", "HSE06 single point without a core hole, in VASP, from a semilocal warm-up, 3 runs (156 to 157 atoms): 3,015 to 4,092 s each on 16 vCPUs (AMD EPYC).", "HSE06 single point with a core hole, in VASP, from a semilocal warm-up, 6 runs (156 to 157 atoms): 1,786 to 3,393 s each on 16 vCPUs (AMD EPYC, Intel Xeon).", "PBEsol single points without a core hole and with each, in VASP, from a semilocal warm-up, 4 runs (156 to 157 atoms): 486 to 1,083 s each on 16 vCPUs (AMD EPYC).", "PBEsol single point without a core hole, in VASP, from a semilocal warm-up (156 atoms): 181 s on 16 vCPUs (Intel Xeon)."]}